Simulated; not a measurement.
{"formula": "PbB4O7", "space_group": "Pmn2_1", "property": "band gap under pressure", "method": {"name": "r²SCAN, from cells of slightly less and more volume with the shape and atoms relaxed, at 0 K", "program": "dft", "known_error": "In our tests of r²SCAN on nine mostly stiff crystals without moments, the gap's dE/d ln V was on average 1.0 eV from the measured one and its dE/dP 7 meV per GPa, though a soft crystal's error per GPa can be many times that."}, "notes": ["The slopes leave out spin–orbit coupling, which can change them.", "The remaining notes are on the crystal's structure and ground state.", "The gap in r²SCAN is typically 20 to 30% too narrow, by our tests.", "With spin–orbit coupling a gap in r²SCAN is usually too narrow, so it needn't be nearer the real one than the gap without."], "values": {"gap_slope_with_pressure_meV_per_GPa": 16.0, "gap_slope_with_log_volume_eV": -2.53, "least_direct_gap_slope_with_log_volume_eV": -4.26, "hydrostatic_bulk_modulus_GPa": 159}, "structure": {"cell": {"a": 10.858, "b": 4.46, "c": 4.249}, "sites": [["Pb", "2a", 0, 0.1962, 0], ["B", "4b", 0.1221, 0.6741, 0.4926], ["B", "4b", 0.2485, 0.8233, 0.9653], ["O", "2a", 0, 0.7641, 0.3852], ["O", "4b", 0.1367, 0.7304, 0.8245], ["O", "4b", 0.1446, 0.3609, 0.419], ["O", "4b", 0.2194, 0.872, 0.3197]], "relaxed_in": "r²SCAN", "starting_structure": "a measured one from the Crystallography Open Database"}, "ground_state": {"method": "r²SCAN", "program": "dft", "energy_above_hull_meV_per_atom": 0, "band_gap_eV": 4.8, "band_gap_with_spin_orbit_eV": 4.22, "magnetic_order": "none"}, "notes_on_the_results": {"notes": ["With 2% less and more volume (steps of 0.02 in ln V), and the shape and atoms relaxed, the pressure changes by +3.33 and −3.01 GPa, which is a bulk modulus of 159 GPa. Each 1% of volume changes a by 0.37%, b by 0.32% and c by 0.31%.", "The r²SCAN gap changes by +54 meV when squeezed and by −48 meV when stretched, so dE/d ln V is −2.53 eV and dE/dP is 16.0 meV per GPa.", "The least direct gap changes by +85 meV when squeezed and by −85 meV when stretched, so its dE/d ln V is −4.26 eV and its dE/dP is 26.8 meV per GPa."]}, "run_times": {"this_property": ["r²SCAN relaxation in a fixed cell, 6 runs (24 atoms, 196 k-points): from 17 s (2 steps) to 34 s (5 steps) on 16 vCPUs (AMD EPYC), summing to 2.5 min.", "r²SCAN single point with band energies, 3 runs (24 atoms, bands at 49 k-points): from 11 s (48 k-points) to 13 s (60 k-points) on 16 vCPUs (AMD EPYC), summing to 36 s.", "Together these used 50 vCPU-minutes."]}}